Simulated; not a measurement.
{"formula": "AgGa3Al4", "space_group": "Imm2", "property": "optical response and colour of a metal", "method": {"name": "r²SCAN", "program": "dft", "known_error": "In our tests on 21 metals, its reflectance near 633 nm missed the measured one by 4 percentage points in the median, but by 19 to 28 in copper, TiN and AuAl₂, and in an earlier test by 38 in VN."}, "notes": ["The spectrum is that of independent particles, without local fields or spin–orbit coupling. The free electrons' damping isn't calculated, but taken as 0.1 eV. The transitions between bands are smeared by 0.1 eV, and their lifetimes, which would smooth peaks and dips, are left out.", "A reflectance is a flat surface's at normal incidence, and the colour is that of its mirror reflection in daylight. They and ε are means over polarisations. The film is free-standing and has that mean ε, and the sunlight is AM1.5G. The sphere is far smaller than the wavelength, and a value for a range is a mean over photon energy.", "The lowest plasmon is taken as the first energy at which ε₁ rises through zero with an ε₂ under 2, or under 5 if that zero is sharp. The strongest peak of energy loss can lie far higher. Over 8 eV ε₁ often grazes zero, so the plasmon can be many eV wide, and another zero could have counted. Its energy hasn't been tested against measurement."], "values": {"unscreened_plasma_energy_of_free_electrons_eV": 8.19, "least_unscreened_plasma_energy_over_polarisations_eV": 8.03, "polarisation_of_plasmon_and_onset": "none, as they are those of the mean ε", "lowest_plasmon_eV": 14.22, "interband_onset_eV": null, "reflectance_percent": {"450 nm": 88, "550 nm": 87, "633 nm": 87, "650 nm": 87}, "permittivity_at_633_nm": {"ε1": -46, "ε2": 26}, "interband_ε2": {"0.5 eV": 254, "0.75 eV": 137, "1 eV": 94, "1.25 eV": 63, "1.5 eV": 45, "2 eV": 23, "3 eV": 7.5, "5 eV": 1.8}, "plasmonic_quality_−ε1/ε2_at_633_nm": 1.8, "colour_CIELAB": {"L*": 95, "a*": 0, "b*": 0, "C*": 0}, "sunlight_absorbed_by_an_opaque_piece_percent": 12, "daylight_through_a_10_nm_film_percent": 10, "width_of_hyperbolic_range_eV": 0.0, "absorption_of_a_small_sphere_in_water_um2_per_um3": {"400 to 700 nm": 3.8, "700 to 1350 nm": 1.0}, "mean_interband_ε2_from_800_to_2500_nm": 105}, "structure": {"cell": {"a": 5.574, "b": 9.367, "c": 5.343}, "sites": [["Ag", "2a", 0, 0, 0], ["Ga", "2b", 0, 0.5, 0.4765], ["Ga", "4d", 0, 0.2166, 0.6501], ["Al", "4c", 0.2549, 0, 0.4316], ["Al", "4d", 0, 0.2711, 0.1506]], "relaxed_in": "r²SCAN", "starting_structure": "a calculated one from the Alexandria database"}, "ground_state": {"method": "r²SCAN", "program": "dft", "energy_above_hull_meV_per_atom": 129, "magnetic_order": "none"}, "notes_on_the_results": {"notes": ["The free electrons' plasma energy is 8.19 eV (8.0 along a, 8.1 along b and 8.4 along c). With the transitions between bands, the lowest plasmon lies at 14.22 eV, where the mean ε₁ rises through zero and ε₂, with the free electrons' part, is 0.28.", "The mean ε₂ of the transitions between bands is already over 1 at 0.3 eV, the lowest energy that is looked at, so no onset is given. A clear window, in which it stays under 1 just above the plasmon, is looked for only where the plasmon lies under 5 eV.", "At 633 nm, depending on the polarisation, it reflects 85% along a, 89% along b and 88% along c, a contrast of 4 points.", "The absorption of a small sphere of it in water has no strong, clear peak between 0.5 and 5 eV, but rises to 59 μm² per μm³ by 5 eV. The sphere's plasmon needs ε₁ near −3.5 and a small ε₂."]}, "run_times": {"this_property": ["r²SCAN single point with independent-particle optics (8 atoms, 432 k-points, 80 bands, k·p interpolation between the k-points): 1.9 min on 4 vCPUs (Intel Xeon)."]}}